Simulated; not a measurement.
{"formula": "BaCu2Si2O7", "space_group": "Pnma", "property": "core-level shift in X-ray photoemission", "of": {"line": "Si 2p", "reference": "silicon, in space group 227"}, "method": {"name": "r²SCAN without spin–orbit coupling, with a core electron taken out of one atom in a supercell of 96 atoms, and the valence electrons relaxed (ΔSCF). Our own script subtracts the reference crystal's result", "program": "VASP 6.6.1, with our DFT code and pydefect 0.10.1 for a charged supercell's images", "known_error": "Our only tests on magnets were ten lines of Fe, Co, Ni, NiO, Co₃Sn₂S₂, CuBi₂O₄ and VN (to which r²SCAN gives moments), of which divalent Cu's lay 1.5 eV below the measured one, and the others from 0.7 below to 0.4 above, while in ionic oxides without moments most lines were about 1 eV too high."}, "notes": ["The spins were started in the crystal's antiferromagnetic order. The reference, silicon, is calculated with no moments allowed, so any shift includes what the moments themselves do.", "The hole leaves the supercell charged. The screening part includes a correction of +0.49 eV for its periodic images, with the electrons' permittivity of 3.4 to 4.1 that our DFT code gives in PBEsol+U.", "Where Si is bonded to oxygen or fluorine, as here, its line is less sure than usual. In our tests on oxides, a second code's shifts differed from VASP's by 0.3 to 0.5 eV.", "Counted from the valence band's top, as the known error's measurements of such crystals are too, a shift tells as much of that top as of the atom's charge. Counted from the Fermi level, as most spectra are, the line would lie higher by up to that top's real distance from the conduction band. The top is r²SCAN's, whose error differs between kinds of state, so a small shift between two crystals with unlike tops may be the functional's.", "The reference is counted from its valence band's top, so the shift is higher than it would be from its Fermi level, by up to its gap. The reference's hole is corrected for its periodic images, and that is subtracted with it.", "A positive shift is a higher binding energy than the reference's. The initial-state part is from the level's depth in the ground state, and the screening part is positive where the hole is screened less well than in the reference. Satellites, vibrations and surfaces are left out.", "The level's depth is from the crystal's own cell, and the screening part from two runs of the supercell with the same settings, with the hole and without. There the hole's atom is a species of its own, and the others may have softer PAW files.", "The reference was calculated at its measured structure.", "The remaining notes are on the crystal's structure and ground state.", "r²SCAN can choose the wrong magnetic order, or give one to a crystal that really has none."], "caution": "The crystal's structure or ground state is in some doubt; see the notes after the results.", "values": {"binding_energy_from_the_valence_band_top_eV": 100.05, "binding_energy_shift_eV": 1.26, "initial_state_part_eV": -0.69, "screening_part_eV": 1.94, "counted_from": "the valence band's top", "reference_counted_from": "the valence band's top"}, "structure": {"cell": {"a": 6.854, "b": 13.147, "c": 6.939}, "sites": [["Ba", "4c", 0.0108, 0.25, 0.0393], ["Cu", "8d", 0.2241, 0.5037, 0.7882], ["Si", "8d", 0.0002, 0.634, 0.4774], ["O", "4c", 0.4044, 0.25, 0.9894], ["O", "8d", 0.0729, 0.1162, 0.7412], ["O", "8d", 0.1695, 0.1332, 0.3596], ["O", "8d", 0.1818, 0.5575, 0.5294]], "relaxed_in": "r²SCAN", "starting_structure": "a measured one from the Crystallography Open Database"}, "ground_state": {"method": "r²SCAN", "program": "our DFT code", "energy_above_hull_meV_per_atom": 6, "magnetic_order": "antiferromagnetic"}, "notes_on_the_results": {"notes": ["The remaining notes are on the crystal's structure and ground state.", "Without a U, the gap in r²SCAN of a compound with moments on an open d shell can be several times too narrow."]}, "run_times": {"this_property": ["Our DFT code, PBEsol+U DFPT permittivity and Born charges with their ground state (48 atoms, 36 k-points, 144-point k-mesh for the field's response in a reduced basis, spin-polarised): 14 min on 32 vCPUs (AMD EPYC).", "pydefect, image-charge correction, 2 runs: 2 s each on 4 vCPUs (AMD EPYC).", "Our DFT code, r²SCAN DFPT permittivity and Born charges with their ground state (2 atoms, 9×9×9 k-mesh, 9×9×9 k-mesh for the density and further k-points of its own for the field's response): 3 s on 4 vCPUs (AMD EPYC).", "Its runs, timed or not, include those on its reference."]}}